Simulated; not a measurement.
{"formula": "Mn3GeCl8", "space_group": "R-3m", "property": "Bader charges", "method": {"name": "r²SCAN+U+rVV10 (U = 1.7 eV on Mn), with Bader's analysis of the density", "program": "our DFT code", "known_error": "In our tests on over 100 crystals, our DFT code's and VASP's mean charges of an element differed by 0.01 e in the median, and by about 0.3 e at most, in perchlorates, where our DFT code's match a calculation with all the electrons."}, "notes": ["Sites are numbered by element in the order of the structure's list, and are given only where an element's atoms differ by 0.05 e or more.", "A Bader charge is not an oxidation state: in a salt it's usually smaller, and in an alloy it also counts how the atoms share the space.", "Our own script averages the atoms' charges, and gives any maximum of the density on a bond between two like atoms of a non-metal or metalloid to those atoms.", "The remaining notes are on the crystal's structure and ground state.", "In our tests on five chlorides and bromides, the gap in r²SCAN with a U was up to 1.5 eV too narrow.", "r²SCAN+U+rVV10 can choose the wrong magnetic order, or give one to a crystal that really has none."], "values": {"mean_charges_e": {"Mn": 1.45, "Ge": 1.17, "Cl": -0.69}, "charges_of_unlike_sites_e": {"Cl1": -0.73, "Cl2": -0.68}, "mean_basin_volumes_Å3": {"Mn": 11.4, "Ge": 15.9, "Cl": 28.9}}, "structure": {"cell": {"a": 7.492, "c": 17.425}, "sites": [["Mn", "9d", 0.5, 0, 0.5], ["Ge", "3b", 0, 0, 0.5], ["Cl", "6c", 0, 0, 0.2461], ["Cl", "18h", 0.1603, 0.8397, 0.0859]], "relaxed_in": "r²SCAN+U+rVV10 (U = 1.7 eV on Mn)", "starting_structure": "a calculated one from the Alexandria database"}, "ground_state": {"method": "r²SCAN+U+rVV10", "program": "our DFT code", "energy_above_hull_meV_per_atom": 26, "magnetic_order": "antiferromagnetic"}, "notes_on_the_results": {"notes": ["The remaining notes are on the crystal's structure and ground state.", "The crystal's relaxation began in space group C2/m with 12 atoms in the primitive cell, and ended within 0.03 Å of the higher symmetry of space group R-3m."]}, "run_times": {"this_property": ["Our DFT code, r²SCAN+U+rVV10 single point with Bader charges (24 atoms, 72 k-points, spin-polarised): 42 s on 16 vCPUs (AMD EPYC)."]}}